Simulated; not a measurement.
{"formula": "LaYMg6", "space_group": "P-6m2", "property": "plasma frequency and Fermi velocity", "method": {"name": "r²SCAN", "program": "The DFT code and BoltzTraP2 26.3.1", "known_error": "In our tests on 28 metals, its plasma frequencies missed the measured ones by 13% in the median and were mostly too high, most of all in the magnets Fe and FeSn, at 1.7 and 2.6 times the measured."}, "notes": ["BoltzTraP2 interpolated the bands from 520 irreducible k-points. The sums over the Fermi surface are at 300 K, without spin–orbit coupling. The plasma frequency is Drude's, unscreened. All electrons are taken to have one mean free path λ, which isn't calculated. Correlations that make electrons heavier are left out."], "caution": "The crystal's structure or ground state is in some doubt; see the notes after the results.", "structure": {"cell": {"a": 6.813, "c": 5.223}, "sites": [["La", "1a", 0, 0, 0], ["Y", "1d", "1/3", "2/3", 0.5], ["Mg", "3j", 0.5044, 0.4956, 0], ["Mg", "3k", 0.8251, 0.1749, 0.5]], "relaxed_in": "r²SCAN", "starting_structure": "a calculated one from the Alexandria database"}, "values": {"plasma_frequency_eV": 2.57, "rms_fermi_velocity_1e5_m_per_s": 2.69, "resistivity_times_mean_free_path_1e-16_ohm_m2": 22.3, "lowest_plasma_frequency_eV": 2.52, "highest_plasma_frequency_eV": 2.6, "resistivity_times_mean_free_path_along_best_axis_1e-16_ohm_m2": 22.0, "resistivity_times_mean_free_path_along_worst_axis_1e-16_ohm_m2": 22.9}, "ground_state": {"method": "r²SCAN", "program": "dft", "energy_above_hull_meV_per_atom": 40, "magnetic_order": "none"}, "notes_on_the_results": {"notes": ["The plasma frequency is 2.60 eV in the ab plane and 2.52 along c, with a root mean square of 2.57. On their own k-mesh, these sums have 0.92 states per eV and atom at the Fermi level.", "The resistivity times λ is 22.0 × 10⁻¹⁶ Ω m² in the ab plane and 22.9 along c, with a harmonic mean of 22.3.", "The remaining notes are on the crystal's structure and ground state.", "Another structure of this formula, one from the Materials Project in space group R-3m, lies 36 meV per atom below the crystal."]}, "run_times": {"this_property": ["r²SCAN single point with band energies, 2 runs (8 atoms, 288 k-points): 25 s (bands at 98 k-points) and 29 s (bands at 40 k-points) on 4 vCPUs (Intel Xeon).", "r²SCAN single point with band energies, 5 runs (8 atoms, 288 k-points): from 8 s (bands at 320 k-points) to 22 s (bands at 520 k-points) on 16 vCPUs, summing to 66 s.", "BoltzTraP2, band interpolation and Boltzmann transport, 4 runs (8 atoms, 6 bands): from 3 s (240 irreducible k-points) to 6 s (520 irreducible k-points) on 4 vCPUs (AMD EPYC), summing to 17 s.", "Together these used 22 vCPU-minutes."]}}